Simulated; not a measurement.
{"formula": "CaCoGe3", "space_group": "Cmmm", "property": "plasma frequency and Fermi velocity", "method": {"name": "r²SCAN", "program": "The DFT code and BoltzTraP2 26.3.1", "known_error": "In our tests on 28 metals, its plasma frequencies missed the measured ones by 13% in the median and were mostly too high, most of all in the magnets Fe and FeSn, at 1.7 and 2.6 times the measured."}, "notes": ["BoltzTraP2 interpolated the bands from 3224 irreducible k-points. The sums over the Fermi surface are at 300 K, without spin–orbit coupling. The plasma frequency is Drude's, unscreened. All electrons are taken to have one mean free path λ, which isn't calculated. Correlations that make electrons heavier are left out.", "These are the figures of the magnetic order that is given, and can change much with that order.", "The remaining notes are on the crystal's structure and ground state.", "r²SCAN puts the magnetic metals Cr, Fe and Co too low in energy beside many of their compounds, so one that has been made can seem unstable, most of all where that element is among its competing phases.", "r²SCAN can give a metal moments that are too large, or that the real one lacks, and can choose the wrong order."], "caution": "The crystal's structure or ground state is in some doubt; see the notes after the results.", "values": {"plasma_frequency_eV": 3.16, "rms_fermi_velocity_1e5_m_per_s": 3.95, "resistivity_times_mean_free_path_1e-16_ohm_m2": 21.0, "lowest_plasma_frequency_eV": 2.82, "highest_plasma_frequency_eV": 3.4, "resistivity_times_mean_free_path_along_best_axis_1e-16_ohm_m2": 18.7, "resistivity_times_mean_free_path_along_worst_axis_1e-16_ohm_m2": 25.1}, "structure": {"cell": {"a": 4.07, "b": 21.538, "c": 4.209}, "sites": [["Ca", "4i", 0, 0.1692, 0], ["Co", "4j", 0, 0.3927, 0.5], ["Ge", "4i", 0, 0.4424, 0], ["Ge", "4j", 0, 0.0579, 0.5], ["Ge", "4j", 0, 0.2858, 0.5]], "relaxed_in": "r²SCAN", "starting_structure": "a calculated one, made by putting other elements into a structure from the Materials Project or the Crystallography Open Database and relaxing it with the learned potential PET-OMat"}, "ground_state": {"method": "r²SCAN", "program": "dft", "energy_above_hull_meV_per_atom": 35, "magnetic_order": "antiferromagnetic", "kind_of_order_is_decided_in_this_method": false}, "notes_on_the_results": {"notes": ["The plasma frequency is 3.40 eV along c, 3.22 along a and 2.82 along b, with a root mean square of 3.16. On their own k-mesh, these sums have 0.45 states per eV and atom at the Fermi level.", "The resistivity times λ is 18.7 × 10⁻¹⁶ Ω m² along c, 20.3 along a and 25.1 along b, with a harmonic mean of 21.0.", "The remaining notes are on the crystal's structure and ground state.", "The magnetic order is undecided, since the lowest states are too close to rank with confidence."]}, "run_times": {"this_property": ["r²SCAN single point with band energies, 17 runs (20 atoms, 240 k-points, spin-polarised): from 61 s (bands at 64 k-points) to 6.3 min (bands at 320 k-points) on 16 vCPUs, summing to 38 min.", "BoltzTraP2, band interpolation and Boltzmann transport, 4 runs (20 atoms): from 4 s (22 bands, 64 irreducible k-points) to 13 s (24 bands, 1,128 irreducible k-points) on 4 vCPUs (AMD EPYC), summing to 28 s.", "BoltzTraP2, band interpolation and Boltzmann transport (20 atoms, 24 bands, 3,224 irreducible k-points): 27 s on 32 vCPUs (AMD EPYC).", "Together these used 10 vCPU-hours."]}}